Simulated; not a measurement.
{"formula": "MgCd2Cl6", "space_group": "C2/m", "property": "spin–orbit splittings at the band edges", "method": {"name": "r²SCAN with spin–orbit coupling", "program": "dft", "known_error": "In our tests on 11 semiconductors with no atom heavier than tellurium, r²SCAN's split-off energies were typically 5% under the measured ones (in Carrier and Wei, arXiv:cond-mat/0403409), while its gaps are usually too narrow, and its spin splittings have had only one test against measurement (Sakano et al., arXiv:1205.3005)."}, "notes": ["The bands, and so the gap, were made self-consistent with spin–orbit coupling, with no atom moved.", "The crystal has an inversion, which with time reversal keeps every level twofold, so no band's spins are split.", "Coordinates of k are in the reciprocal axes of the conventional cell.", "The remaining notes are on the crystal's structure and ground state.", "The gap of a halide in r²SCAN+rVV10 is typically 25 to 35% too narrow, by our tests."], "structure": {"cell": {"a": 15.939, "b": 3.756, "c": 7.306, "beta": 100.19}, "sites": [["Mg", "2a", 0, 0, 0], ["Cd", "4i", 0.3349, 0, 0.6691], ["Cl", "4i", 0.1598, 0, 0.0777], ["Cl", "4i", 0.1669, 0, 0.5822], ["Cl", "4i", 0.502, 0, 0.7679]], "relaxed_in": "r²SCAN+rVV10", "starting_structure": "a calculated one from the Alexandria database"}, "values": {"r²SCAN_gap_without_the_coupling_eV": 4.47, "r²SCAN_gap_with_the_coupling_eV": 4.46, "valence_top_at": "near k = (1.12, 0.16, −0.4)", "conduction_bottom_at": "Γ", "valence_spin_splitting_meV": 0, "valence_spin_splitting_coefficient_α_eV_Å": 0, "conduction_spin_splitting_meV": 0, "conduction_spin_splitting_coefficient_α_eV_Å": 0}, "ground_state": {"method": "r²SCAN+rVV10", "program": "dft", "energy_above_hull_meV_per_atom": 7, "magnetic_order": "none"}, "notes_on_the_results": {"notes": ["Without the coupling, neither edge is a threefold level that lies clear of the other bands, so no split-off energy is given."]}, "run_times": {"this_property": ["r²SCAN single point, 2 runs (9 atoms): 6 s (48 k-points) and 21 s (200 k-points) on 4 vCPUs.", "r²SCAN single point with band energies (9 atoms, 48 k-points, bands at 109 k-points): 9 s on 16 vCPUs (AMD EPYC).", "r²SCAN single point with band energies, 2 runs (9 atoms, 48 k-points): 11 s (bands at 15 k-points) and 13 s (bands at 36 k-points) on 4 vCPUs (AMD EPYC).", "r²SCAN+SOC single point with band energies (9 atoms, 48 k-points, with a search for the band edges): 2.5 min on 16 vCPUs (AMD EPYC).", "Together these used 45 vCPU-minutes."]}}